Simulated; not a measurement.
{"formula": "Ta2NiP", "space_group": "Amm2", "property": "relaxed structure and formation energy", "method": {"name": "r²SCAN", "program": "dft", "known_error": "On compounds other than oxides and halides in our tests, it missed measured formation enthalpies by 0.06 eV per atom and volumes by 1.6% on average. Its competing phases and elements may have used any of our builds. Put on one zero, their energies agreed within 0.13 meV per atom in nine of ten, but about one magnetic run in fifty ended in another state."}, "notes": ["A learned potential took the relaxation's first steps, and DFT finished it. No distortion of lower symmetry was looked for, except any that an order of spins or orbitals brings, so the crystal may be unstable against one.", "The values with spin–orbit coupling rest on a further run, with no atom moved. All the others leave it out.", "The hull is built from a list of measured and predicted phases of these elements, in the same method. Most of those were relaxed by a learned potential and then loosely by DFT, which in a few left the potential's cell as it was.", "In our tests the cohesive energies of 22 transition metals missed by 0.4 eV per atom on average, and a compound carries its elements' errors in proportion.", "The states at the Fermi level are averaged over about 0.1 eV.", "A label such as Ta1 counts that element's sites, in the structure's order.", "The formation energy is relative to bcc Ta, ferromagnetic fcc Ni and black P (measured enthalpies usually start from red P or else from white P, which lies higher)."], "values": {"formation_energy_eV_per_atom": -0.728, "energy_above_hull_meV_per_atom": 30, "cohesive_energy_eV_per_atom": 6.72, "band_gap_eV": 0.0, "states_at_fermi_level_per_eV_per_atom": 0.39, "unenhanced_sommerfeld_coefficient_mJ_per_K2_per_mol_of_atoms": 0.92, "density_g_per_cm3": 13.16, "volume_Å3_per_atom": 14.25, "magnetic_order": "none", "formation_energy_with_spin_orbit_eV_per_atom": -0.729, "band_gap_with_spin_orbit_eV": 0.0, "states_at_fermi_level_with_spin_orbit_per_eV_per_atom": 0.39, "dimensions_of_bonding": 3, "is_polar": true, "nearest_neighbours_Å": {"Ni–P": 2.17, "Ta–Ni": 2.59, "Ta–P": 2.59}, "neighbours": {"Ta1": "4 P at 2.59 Å, 3 Ni (1 at 2.60 and 2 at 2.73 Å) and 10 Ta (4 at 3.03 and 6 at 3.42 to 3.50 Å)", "Ta2": "4 Ni at 2.59 Å, 3 P (1 at 2.61 and 2 at 2.72 Å) and 10 Ta (4 at 3.03 and 6 at 3.42 to 3.50 Å)", "Ni": "2 P at 2.17 Å (107° apart) and 7 Ta (4 at 2.59, 1 at 2.60 and 2 at 2.73 Å)", "P": "2 Ni at 2.17 Å (107° apart) and 7 Ta (4 at 2.59, 1 at 2.61 and 2 at 2.72 Å)"}, "shortest_distances_of_other_pairs_Å": {"Ni–Ni": 3.45}, "lowest_mixture_of_other_formulas": [{"formula": "Ta5Ni4P4", "space_group": "I4/m", "share_of_atoms": 0.591, "formation_energy_eV_per_atom": -0.843, "structure_is_from": "the Materials Project"}, {"formula": "Ta4NiP", "space_group": "P4/nbm", "share_of_atoms": 0.409, "formation_energy_eV_per_atom": -0.634, "structure_is_from": "our own calculations"}], "energy_above_that_mixture_meV_per_atom": 29}, "structure": {"cell": {"a": 3.501, "b": 3.451, "c": 9.434}, "sites": [["Ta", "2a", 0, 0, 0], ["Ta", "2b", 0.5, 0, 0.3115], ["Ni", "2a", 0, 0, 0.7247], ["P", "2b", 0.5, 0, 0.588]], "relaxed_in": "r²SCAN", "before_relaxation": {"source": "a calculated one from the Alexandria database", "space_group": "Amm2", "cell": {"a": 3.534, "b": 3.464, "c": 9.5}, "sites": [["Ta", "2a", 0, 0, 0], ["Ta", "2b", 0.5, 0, 0.3122], ["Ni", "2a", 0, 0, 0.7251], ["P", "2b", 0.5, 0, 0.5878]]}}, "notes_on_the_results": {"notes": ["Through its 4 P, Ta1 shares edges with 6 Ta, and corners with 12 Ta (Ta–P–Ta 71 to 143°). Through its 3 P, Ta2 shares edges with 2 Ta, and corners with 14 Ta (Ta–P–Ta 71 to 141°). That count leaves out Ni.", "The crystal lies 30 meV per atom above another structure of this formula, one from Alexandria in space group P2_1/m. That structure has a formation energy of −0.758 eV per atom and 14.2 Å³ per atom, and is listed with 8 atoms in its primitive cell. On its own mesh of k-points, that structure's gap is zero in r²SCAN.", "No lower state came from starting with parallel or opposed spins."]}, "run_times": {"relaxation_and_ground_state": ["The learned potential PET-OMat, first guess at the structure, which DFT may not use (4 atoms): 11 s on 4 vCPUs (AMD EPYC).", "r²SCAN single point, 10 runs: from 6 s (4 atoms, 160 k-points, spin-polarised) to 64 s (8 atoms, 288 k-points, spin-polarised, light settings) on 4 vCPUs, summing to 3.2 min.", "r²SCAN relaxation (4 atoms, 672 k-points, 4 steps): 11 s on 4 vCPUs (AMD EPYC).", "r²SCAN relaxation (4 atoms, 3,840 k-points, 5 steps): 19 s on 16 vCPUs (Intel Xeon).", "r²SCAN single point with band energies (4 atoms, 864 k-points, bands at 594 k-points): 25 s on 4 vCPUs (Intel Xeon).", "r²SCAN single point with density of states (4 atoms, 2,304 k-points): 32 s on 4 vCPUs (Intel Xeon).", "r²SCAN+SOC single point with density of states (4 atoms, 2,304 k-points): 36 s on 16 vCPUs (Intel Xeon).", "Together these used 33 vCPU-minutes."]}}